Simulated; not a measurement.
{"formula": "Ba2AuZrS5", "space_group": "Cmc2_1", "property": "orbital make-up of the electronic states", "method": {"name": "r²SCAN+rVV10, with Löwdin's projections of the states", "program": "our DFT code", "known_error": "In our tests on 61 crystals, our DFT code and VASP agreed within 0.05 eV on a centre and 1 point on a share nine times in ten, but another choice of orbitals often changes a share by 10 to 60% of itself, and typically moves a centre by 0.1 eV, or by 0.3 for an early metal's d and 0.7 for a metal's p."}, "notes": ["Our DFT code projects the states on free atoms' orbitals, made orthogonal by Löwdin's method, and our own script averages over energy, so counts and shares are approximate.", "A shell's centre is the mean energy of the middle 80% of its filled states, over all its element's atoms, and its marks are the means around their 10% and 90% points. Its count includes its share of the bonds, so a formally empty shell has one too.", "Energies are from the Fermi level, and states are counted down to −12 eV, or −17 for Ba 5p, Zr 4d and S 3p. A shell may have gaps between its marks, so its centre is a mean and needn't be a level. Weight in a distant band can pull a mark far out, and the centre too.", "Densities of states are of both spins, and are converged to about 5%, except beside narrow peaks and in dips. Those at the Fermi level are averaged over about 0.1 eV, so beside a steep edge they take in its tail.", "The rest of the states lies in shells that aren't named, such as most elements' outer s, or in no orbital, as between the atoms. Most metals' empty p shells aren't projected on, so their neighbours' counts and shares take in part of that weight.", "The empty d shell of Ba is projected on for the shares, and not for the counts.", "The d shell of Ba is wide enough to take in part of the neighbours' states, so its weight at the Fermi level can be too high.", "These states are calculated without spin–orbit coupling, which would split Au 5d and Ba 5p."], "values": {"filled_shells": {"Ba 5p": {"electrons_per_atom": 6.0, "centre_eV": -12.39, "lower_mark_eV": -13.4, "upper_mark_eV": -11.2}, "Au 5d": {"electrons_per_atom": 9.4, "centre_eV": -3.84, "lower_mark_eV": -5.4, "upper_mark_eV": -1.3}, "Zr 4d": {"electrons_per_atom": 2.6, "centre_eV": null, "lower_mark_eV": null, "upper_mark_eV": -1.8}, "S 3p": {"electrons_per_atom": 5.0, "centre_eV": -2.48, "lower_mark_eV": -4.6, "upper_mark_eV": -1.0}}, "states_at_the_fermi_level_per_eV_per_atom": 0.16, "mean_states_per_eV_per_atom_in_ranges_from_the_fermi_level": {"−1.5 to 0 eV": 0.62, "−0.3 to 0 eV": 0.22, "0 to 0.3 eV": 0.13, "0 to 1.5 eV": 0.11}, "shares_at_the_fermi_level_percent": {"S 3p": 66, "Au 5d": 22, "Ba 5d": 4, "Zr 4d": 2, "the rest": 6}, "states_at_the_fermi_level_per_eV_per_atom_of_its_element": {"Ba 5d": 0.031, "Au 5d": 0.31, "Zr 4d": 0.034, "S 3p": 0.19}}, "structure": {"cell": {"a": 3.875, "b": 18.452, "c": 12.594}, "sites": [["Ba", "4a", 0, 0.1203, 0], ["Ba", "4a", 0, 0.1267, 0.3846], ["Au", "4a", 0, 0.4619, 0.2521], ["Zr", "4a", 0, 0.2113, 0.688], ["S", "4a", 0, 0.0665, 0.6487], ["S", "4a", 0, 0.2917, 0.0511], ["S", "4a", 0, 0.2971, 0.3272], ["S", "4a", 0, 0.3453, 0.6894], ["S", "4a", 0, 0.5011, 0.4284]], "relaxed_in": "r²SCAN+rVV10", "starting_structure": "a calculated one from the Alexandria database"}, "ground_state": {"method": "r²SCAN+rVV10", "program": "our DFT code", "energy_above_hull_meV_per_atom": 86, "magnetic_order": "none"}, "notes_on_the_results": {"notes": ["Part of Zr 4d lies far down, among the s bands, which pull its lower mark down to −10.3 eV, and can pull its centre too, which comes out at −3.65 eV, so neither is given as a value.", "Within 1.5 eV of the Fermi level the density of states, per eV and atom and averaged over about 0.1 eV, is highest (1.46) at −1.25 eV. It stays above half of that from −2.48 to −1.07 eV, which reaches beyond those 1.5 eV. Within 1.5 eV of the Fermi level it is lowest (0.040) at +0.85 eV."]}, "run_times": {"this_property": ["Our DFT code, r²SCAN+rVV10 single point with density of states, 2 runs (18 atoms, 243 k-points, 1,734-point k-mesh for the density of states): 3.0 to 3.2 min each on 16 vCPUs (AMD EPYC).", "Of these, the runs added for the analysis of the shells (methods run: r²SCAN+rVV10) used 48 vCPU-minutes.", "Of these, the runs added for the analysis of the Fermi level (methods run: r²SCAN+rVV10) used 52 vCPU-minutes.", "A calculation may also rest on runs that weren't added for it."]}}